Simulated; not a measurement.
{"formula": "Ba2MgBiSb", "space_group": "Cmc2_1", "property": "dielectric response", "method": {"name": "r²SCAN perturbation theory for the field, and r²SCAN+rVV10 finite displacements for the vibrations, at 0 K", "program": "dft", "known_error": "In our tests against measurements, in r²SCAN, electronic permittivities of main-group and closed-shell compounds were typically 4% too high (65 crystals), and static ones under 20 were 4% off (85, mostly measured at room temperature)."}, "notes": ["In our tests on crystals that have gaps under 1.5 eV and no Pb or Bi, the electronic permittivity was up to 40% off.", "The indices and the reflectance, at normal incidence, hold well below the gap and above the vibrations, and the polarisability is by Clausius and Mossotti's relation. A single permittivity is a mean over directions, and the single index and the reflectance follow from the mean electronic permittivity. The principal indices are listed lowest first, and the birefringence is their spread.", "Tensors have x along a and y in the plane of a and b, and a Born tensor is that of the atom at its site's listed position, with a row for each direction of the field. An element's sites are numbered in the structure's order.", "The listed frequencies are harmonic, at Γ and transverse, with each degenerate set given once. Stability away from Γ wasn't calculated.", "The static permittivity is for a cell that keeps its shape, so it leaves out any part from a piezoelectric strain.", "The remaining notes are on the crystal's structure and ground state.", "The ground state's two gaps alone don't show whether spin–orbit coupling has inverted the bands.", "Without spin–orbit coupling, the gap in r²SCAN+rVV10 of a compound of Pb, Bi or Po can be far wider than the real one, as it is in PbTe and Bi₂Te₃.", "With spin–orbit coupling a gap in r²SCAN+rVV10 is usually too narrow, unless the bands are inverted, so it needn't be nearer the real one than the gap without."], "caution": "Some of these results are doubtful; see the notes after them.", "structure": {"cell": {"a": 4.957, "b": 18.597, "c": 8.423}, "sites": [["Ba", "4a", 0, 0.033, 0], ["Ba", "4a", 0, 0.2022, 0.3171], ["Mg", "4a", 0, 0.4085, 0.145], ["Bi", "4a", 0, 0.1693, 0.7258], ["Sb", "4a", 0, 0.44, 0.7946]], "relaxed_in": "r²SCAN+rVV10", "starting_structure": "a calculated one from the Open Quantum Materials Database"}, "values": {"static_permittivity": 15.6, "electronic_permittivity": 9.37, "ionic_permittivity": 6.2, "refractive_index": 3.06, "principal_refractive_indices": [3.012, 3.051, 3.118], "birefringence": 0.106, "reflectance_below_the_gap": 0.258, "electronic_polarisability_Å3_per_formula_unit": 34.1, "static_permittivity_tensor": [[15.6, 0, 0], [0, 15.8, 0], [0, 0, 15.3]], "electronic_permittivity_tensor": [[9.72, 0, 0], [0, 9.07, 0], [0, 0, 9.31]], "born_charges_e": [{"site": "Ba1", "mean": 2.15, "tensor": [[2.39, 0, 0], [0, 1.52, -0.09], [0, -0.15, 2.55]]}, {"site": "Ba2", "mean": 2.49, "tensor": [[2.35, 0, 0], [0, 3.1, -0.6], [0, -0.65, 2.01]]}, {"site": "Mg", "mean": 1.72, "tensor": [[2.08, 0, 0], [0, 1.49, -0.11], [0, 0.16, 1.58]]}, {"site": "Bi", "mean": -3.02, "tensor": [[-3.31, 0, 0], [0, -3.02, -0.13], [0, -0.04, -2.72]]}, {"site": "Sb", "mean": -3.34, "tensor": [[-3.52, 0, 0], [0, -3.1, 0.46], [0, 0.15, -3.41]]}], "infrared_active_frequencies_cm-1": [48, 48, 57, 59, 65, 72, 78, 87, 90, 94, 97, 100, 101, 106, 106, 113, 116, 149, 174, 217, 222, 222], "permittivity_that_each_adds": [0.07, 0.1, 0.01, 0.02, 0.15, 0.25, 0.39, 0.29, 0.29, 1.12, 0.23, 0.16, 0.01, 0.49, 0.24, 1.21, 0.03, 0.55, 0.04, 0.16, 0.04, 0.35], "other_optical_frequencies_cm-1": [48, 72, 83, 99, 224], "highest_polar_longitudinal_frequency_cm-1": 236}, "ground_state": {"method": "r²SCAN+rVV10", "program": "dft", "energy_above_hull_meV_per_atom": 5, "magnetic_order": "none"}, "notes_on_the_results": {"notes": ["The least direct gap is only 1.14 eV in r²SCAN+rVV10, whose gaps are usually too narrow, and spin–orbit coupling is left out, so the electronic permittivity and the figures that follow from it may be far off.", "Of the 6.20 that the ions add to the mean permittivity, 1.21 comes from the vibration at 113 cm⁻¹ (kinetic energy 59% Sb and 41% Ba), 1.12 from that at 94 cm⁻¹ (80% Ba and 14% Bi) and 0.55 from that at 149 cm⁻¹ (84% Mg and 14% Sb). The lowest vibration that adds 0.1 or more is at 48 cm⁻¹ (60% Bi and 35% Ba), and adds 0.10. The polar vibrations' mean frequency, weighted by what each adds and taken over inverse squares, is 98 cm⁻¹.", "The lowest optical vibration's kinetic energy is 53% Bi and 43% Ba, and the highest one's 95% Mg.", "Spin–orbit coupling may invert the bands, and these values, which leave it out, could then be far off."]}, "run_times": {"this_property": ["r²SCAN+rVV10 finite-difference Γ-point phonons with their ground state (10 atoms, 60 k-points): 86 s on 16 vCPUs (AMD EPYC).", "r²SCAN DFPT permittivity and Born charges with their ground state (10 atoms, 60 k-points, 225-point k-mesh for the density and further k-points of its own for the field's response): 76 s on 16 vCPUs (AMD EPYC).", "Together these used 43 vCPU-minutes."]}}